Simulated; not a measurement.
{"property": "formation energy and charge levels of a defect in a 2D semiconductor or insulator", "host": "monolayer WSe₂ (2H) under 2% biaxial compression", "formula": "WSe2", "defect": "an adatom of Na", "symbol": "Na_ad", "series": ["Adatoms on monolayer WSe₂ under 2% biaxial compression, with what is put in changing", "Na_ad in monolayer WSe₂, with the biaxial strain changing"], "method": "Plane-wave PAW DFT in our DFT code, on a free-standing monolayer that repeats only in its plane, with no symmetry and no vibrations. r²SCAN+rVV10 made 71 rough relaxations in a cell of 48 sites at one k-point, from different sites, remade bonds, random moves and net spins, and from the lowest neutral shapes among 120 relaxations in a learned potential. The search had no starts from the learned potential PET-MAD. In 3,051 other cases its starts gave a neutral form over 0.1 eV (4% of a typical gap) below the other first starts' in 1.0%, and such a form of another defect in 2.4%. That test covered only neutral states. r²SCAN+rVV10 relaxed the lowest few at each charge in the main cell of 108 sites at Γ, and HSE06, which has no dispersion here, relaxed the lowest few of those, and each charge's shape at the next. r²SCAN+rVV10 also tried HSE06's lowest. rev-vdW-DF2 relaxed only r²SCAN+rVV10's lowest, or failing that HSE06's. Each of these three functionals has its own lattice, which is strained and held. Forces were brought under 0.025 eV/Å. The charges from −2 to +2 were tried. The screened hybrid is a single point on HSE06's structure. It is r²SCAN with a share of exact exchange that follows the sheet's calculated screening, from 7% at short range to 100% at long range. Spin–orbit coupling is only in the values that name it, which are single points with any moment along the normal. Each listed charge's lowest state in the main cell was tested by our DFT code's search for lower electronic states. A charged cell is corrected to a lone defect by our own form of the dielectric-slab correction (after Komsa and others, Phys. Rev. X 4, 031044), with r²SCAN+rVV10's static polarisabilities and the far atoms' potentials.", "lab_check_and_known_error": "This kind missed its lab check for levels, sites and ionisation energies, and passed it for the type of doping. The levels were measured by tunnelling in Mo and W dichalcogenides on substrates, while these sheets are free, and are themselves uncertain by 0.1 to 0.35 eV. With spin–orbit shifts added, HSE06's one-electron levels missed 21 measured depths by 0.30 eV on average (14% of the gap, against a mark of 10%), mostly by being shallower, and ordered 87% of clearly different pairs rightly. Its charge transition levels missed 12 by 0.29 eV (15%), the screened hybrid's by 0.27 (14%), and both ordered only 55% rightly. HSE06 had the measured type of doping in 24 of 26 cases, and the site, shape or spin in 10 of 14, some of them measured on thicker crystals, and two hosts' ionisation energies missed by 3% on average. Before doubtful measurements were set aside those were 25 of 29, 10 of 15 and, for three hosts, 6%. No formation energy was checked against a measurement. In r²SCAN+rVV10, and mostly in Mo and W dichalcogenides, a cell about twice as large moved formation energies and levels by 0.02 eV on average (under 1% of the mean energy or gap), though a shallow carrier's can move by 0.2. In that functional VASP repeated 49 formation energies to 0.02 eV on average (0.7% of their mean size), and 99 levels to under 0.01 eV (0.3% of the gap). In 59 cases from across this kind, a search with three times the starts found an HSE06 state that was over 0.1 eV lower (4% of a typical gap) at 10 of 195 charges, by up to 0.85 eV, though at none in a Mo or W dichalcogenide.", "definitions": "A defect counts as named while its guests stay near their sites and no other atom leaves its own by most of a bond. Other defects of the same atoms, such as swaps, weren't searched in full. Charge transition levels are thermodynamic, between the lowest shapes and spins found at each charge, and include the weakly screened energy of charging a sheet in vacuum. Of the band gaps, only the screened hybrid's and G₀W₀'s have that energy too, so a level just beyond another method's edge (a negative depth) can be inside a free sheet's gap. The screened hybrid's depths can be a few tenths of an eV too large, as its gap is mostly wider than G₀W₀'s and lacks spin–orbit coupling. A substrate or a dielectric would narrow the gap, and make donors and acceptors shallower. A carrier spreads over the cell if its mean weight on the outer half of the atoms is over 60% of that on all. A charge that is only such a carrier isn't counted, and a method that doesn't hold a charge has no value for its levels. A defect that is positive at mid-gap acts as a donor, and one that is negative as an acceptor, while a neutral one may still be a deep trap. There two charges are given where a level lies within 0.1 eV, and a neutral defect's spread carrier counts as given up. The screening length is 2π times the in-plane polarisability. One-electron levels are Kohn–Sham eigenvalues above that method's valence band, aligned by the far atoms with no charge correction. They're among the ten bands on either side of the last filled one, less those that spread over the cell. Without spin or spin–orbit coupling each holds two electrons. HSE06's solid reservoirs have r²SCAN+rVV10's cells, which are scaled to its own minimum unless they hold layers, chains or molecules. In a limit that is rich in one of the host's elements, the monolayer sets the other's, and no further compound is considered. A method in which the monolayer is unstable against its elements has no such limits. Heights count from the bent sheet, and nearest atoms are in Å from the defect's middle, with z along the normal. Moments are Hirshfeld's. A small v is a vacancy.", "notes": ["Na_ad(-1) is counted, in r²SCAN+rVV10 and the runs that start from it, with another shape. There: One Na lies 2.23 Å beyond the sheet's outer plane of atoms, in line with a site of W along the normal, with 3 Se at 2.85 and 2.91 (×2) Å and 1 W at 3.90 Å.", "At the charge +2, r²SCAN+rVV10 didn't hold a further hole at the defect.", "At the charge -2, r²SCAN+rVV10 didn't hold a further electron at the defect.", "In the screened hybrid the charge -1 is stable over less than 0.15 eV, which is within the method's error."], "host_values": {"lattice_constants_Å": {"HSE06": [3.221], "r²SCAN+rVV10": [3.233], "rev-vdW-DF2": [3.238]}, "bonds_in_HSE06_Å": {"W–Se": [2.51]}, "band_gap_eV": {"HSE06": 2.15, "screened hybrid": 2.67, "r²SCAN+rVV10": 1.77, "rev-vdW-DF2": 1.55, "r²SCAN+rVV10 with spin–orbit coupling": 1.42}, "valence_band_from_the_vacuum_eV": {"HSE06": -5.4, "screened hybrid": -5.7, "r²SCAN+rVV10": -5.26, "rev-vdW-DF2": -5.24, "r²SCAN+rVV10 with spin–orbit coupling": -5.03}, "static_screening_length_in_r²SCAN+rVV10_Å": 43.5, "formation_energy_eV_per_formula_unit": {"HSE06": -1.9, "r²SCAN+rVV10": -1.58, "rev-vdW-DF2": -1.44}}, "formation_energy_when_neutral_eV": {"from bcc Na": {"HSE06": 0.53, "r²SCAN+rVV10": 0.29, "rev-vdW-DF2": 0.25}}, "energy_released_as_the_free_neutral_atom_joins_the_sheet_eV": {"HSE06": 0.52, "r²SCAN+rVV10": 0.84, "rev-vdW-DF2": 0.76}, "charge_with_the_Fermi_level_at_mid_gap": {"HSE06": "+1", "screened hybrid": "+1", "r²SCAN+rVV10": "+1", "rev-vdW-DF2": "+1"}, "charges_stable_within_the_gap": {"HSE06": [1, 0], "screened hybrid": [1, 0, -1]}, "charge_transition_levels": [{"transition": "(+1/0)", "caution": "Some of these results are doubtful; see the notes after them.", "from_the_vacuum_eV": {"HSE06": -3.86, "screened hybrid": -3.89, "r²SCAN+rVV10": -3.98, "rev-vdW-DF2": -4.23, "r²SCAN+rVV10 with spin–orbit coupling": -4.0}, "above_the_valence_band_eV": {"HSE06": 1.55, "screened hybrid": 1.81, "r²SCAN+rVV10": 1.29, "rev-vdW-DF2": 1.01, "r²SCAN+rVV10 with spin–orbit coupling": 1.02}, "below_the_conduction_band_eV": {"HSE06": 0.6, "screened hybrid": 0.86, "r²SCAN+rVV10": 0.48, "rev-vdW-DF2": 0.54, "r²SCAN+rVV10 with spin–orbit coupling": 0.4}, "notes_on_the_results": {"caution": ["In r²SCAN+rVV10 with spin–orbit coupling a carrier spreads over the cell, unlike in HSE06."]}}, {"transition": "(0/-1)", "caution": "Some of these results are doubtful; see the notes after them.", "from_the_vacuum_eV": {"HSE06": -3.03, "screened hybrid": -3.08, "r²SCAN+rVV10": -3.21, "rev-vdW-DF2": -3.42, "r²SCAN+rVV10 with spin–orbit coupling": -3.24}, "above_the_valence_band_eV": {"HSE06": 2.38, "screened hybrid": 2.62, "r²SCAN+rVV10": 2.05, "rev-vdW-DF2": 1.81, "r²SCAN+rVV10 with spin–orbit coupling": 1.78}, "below_the_conduction_band_eV": {"HSE06": -0.23, "screened hybrid": 0.05, "r²SCAN+rVV10": -0.29, "rev-vdW-DF2": -0.27, "r²SCAN+rVV10 with spin–orbit coupling": -0.36}, "notes_on_the_results": {"caution": ["The defect overlaps its images, so this value depends on the cell's size. In r²SCAN+rVV10 it moves by +0.13 eV from Γ to the zone's boundary. In r²SCAN+rVV10 with spin–orbit coupling a carrier spreads over the cell, unlike in HSE06. At the charge -1, r²SCAN+rVV10 has another shape or spin than HSE06, and rev-vdW-DF2 starts from that."]}}], "agreement_of_the_methods": "HSE06, r²SCAN+rVV10 and rev-vdW-DF2 agree on the sign of the formation energy from the elements, and span 0.28 eV, or 53% of the largest. HSE06, screened hybrid, r²SCAN+rVV10 and rev-vdW-DF2 agree on its charge at mid-gap. From the vacuum, the 4 functionals' (+1/0) levels span 0.37 eV, or 17% of HSE06's gap. From the vacuum, the 4 functionals' (0/-1) levels span 0.39 eV, or 18% of HSE06's gap.", "states": [{"charge": 1, "method": "HSE06", "net_spin_μB": 0, "structure": "One Na lies 2.25 Å beyond the sheet's outer plane of atoms, in line with a site of W along the normal, with 3 Se at 2.94 Å.", "Bader_charges_e": ["Na +0.91"], "one_electron_levels_in_the_gap_eV": {"HSE06": ["1.98: empty, 44% on Se, 44% on W, 11% on Na"], "r²SCAN+rVV10 with spin–orbit coupling": []}, "charge_correction_eV": 1.03, "nearest_atoms": ["Na 0.00 0.00 3.96", "Se 0.00 1.88 1.70", "Se 1.63 -0.94 1.70", "Se -1.63 -0.94 1.70", "W 0.00 0.00 0.03"], "next_states_found": [{"higher_by_eV": {"HSE06": 0.04}, "net_spin_μB": 0, "structure": "One Na lies 2.30 Å beyond the sheet's outer plane of atoms, in a hollow, with 3 Se at 2.97 Å."}]}, {"charge": 0, "method": "HSE06", "net_spin_μB": 1, "structure": "One Na lies 2.31 Å beyond the sheet's outer plane of atoms, in line with a site of W along the normal, with 3 Se at 2.96 Å.", "largest_moments_μB": ["Na 0.17", "W 0.11"], "Bader_charges_e": ["Na +0.77"], "one_electron_levels_in_the_gap_eV": {"HSE06": ["1.79: up, filled, 41% on Se, 40% on W, 19% on Na"], "r²SCAN+rVV10 with spin–orbit coupling": []}, "nearest_atoms": ["Na 0.00 0.00 4.01", "Se -1.62 -0.93 1.71", "Se 0.00 1.87 1.71", "Se 1.62 -0.93 1.71", "W 0.00 0.00 0.03"], "next_states_found": [{"higher_by_eV": {"HSE06": 0.02}, "net_spin_μB": 1, "structure": "One Na lies 2.35 Å beyond the sheet's outer plane of atoms, in a hollow, with 3 Se at 2.99 Å."}]}, {"charge": -1, "method": "HSE06", "net_spin_μB": 0, "structure": "One Na lies 2.41 Å beyond the sheet's outer plane of atoms, in a hollow, with 3 Se at 3.01 Å.", "Bader_charges_e": ["Na +0.58"], "one_electron_levels_in_the_gap_eV": {"HSE06": ["1.82: filled, 41% on Se, 39% on W, 20% on Na"], "r²SCAN+rVV10 with spin–orbit coupling": ["1.29 (×2): filled"]}, "charge_correction_eV": 0.67, "nearest_atoms": ["Na 0.00 0.00 4.12", "Se 1.60 0.92 1.74", "Se 0.00 -1.85 1.74", "Se -1.60 0.92 1.74", "Se 3.23 -1.86 1.70", "Se 0.00 3.73 1.70", "Se -3.23 -1.87 1.70", "W 1.59 -0.92 0.03", "W 0.00 1.84 0.03", "W -1.60 -0.92 0.03"], "next_states_found": [{"higher_by_eV": {"HSE06": 0.01}, "net_spin_μB": 0, "structure": "One Na lies 2.36 Å beyond the sheet's outer plane of atoms, in line with a site of W along the normal, with 3 Se at 2.98 Å."}]}], "lowest_neutral_shapes_of_the_search": [{"method": "r²SCAN+rVV10, roughly, in the small cell", "above_the_lowest_eV": 0.0, "net_spin_μB": 1, "structure": "One Na lies 2.18 Å beyond the sheet's outer plane of atoms, in line with a site of W along the normal, with 3 Se at 2.85 and 2.88 (×2) Å and 1 W at 3.86 Å."}, {"method": "r²SCAN+rVV10, roughly, in the small cell", "above_the_lowest_eV": 0.02, "net_spin_μB": 1, "structure": "One Na lies 2.20 Å beyond the sheet's outer plane of atoms, in a hollow, with 3 Se at 2.87 and 2.90 (×2) Å."}], "run_times": ["r²SCAN+rVV10 single point in our DFT code (48 atoms): 22 s on 4 vCPUs (AMD EPYC).", "r²SCAN+rVV10 rough relaxations of the search, up to eight in turn, in our DFT code, 14 runs (49 atoms): 153 to 12,163 s each on 4 vCPUs (AMD EPYC 9755).", "relaxations with a learned potential, and not DFT (49 atoms): 7 s on one shared H100.", "r²SCAN+rVV10 single point in our DFT code, 5 runs (108 to 109 atoms): 76 to 172 s each on 16 vCPUs (AMD EPYC 9755, Intel Xeon, Intel Xeon 6975P-C).", "r²SCAN+rVV10 relaxation in our DFT code, 13 runs (109 atoms): 88 to 2,646 s each on 16 vCPUs (AMD EPYC 9755, Intel Xeon 6975P-C).", "HSE06 single point in our DFT code (108 atoms): 206 s on 16 vCPUs (Intel Xeon).", "HSE06 relaxation in our DFT code, 7 runs (109 atoms): 14 to 39 s each on one H100.", "HSE06 search for a lower electronic state in our DFT code, 6 runs (109 atoms): 40 to 109 s each on one H100.", "r²SCAN+rVV10 search for a lower electronic state in our DFT code, 6 runs (109 atoms): 437 to 1,662 s each on 16 vCPUs (AMD EPYC 9755).", "screened hybrid single point in our DFT code (108 atoms): 26 s on one H100.", "screened hybrid single point with a search for a lower electronic state in our DFT code, 3 runs (109 atoms): 40 to 114 s each on one H100.", "rev-vdW-DF2 single point in our DFT code (108 atoms): 39 s on 16 vCPUs (Intel Xeon).", "rev-vdW-DF2 relaxation with a search for a lower electronic state in our DFT code, 3 runs (109 atoms): 137 to 379 s each on 16 vCPUs (AMD EPYC 9755, Intel Xeon Platinum 8488C).", "r²SCAN+rVV10 spin–orbit single point in our DFT code (108 atoms): 21 s on one H100.", "r²SCAN+rVV10 spin–orbit single point with a search for a lower electronic state in our DFT code, 3 runs (109 atoms): 24 to 44 s each on one H100."]}